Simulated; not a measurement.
{"defect": "interstitial Cu", "place": "3.0 Å into the amorphous HfO₂ from interface 2, amorphous InGa₃Zn₂O₈ over amorphous HfO₂", "stack": "amorphous HfO₂ on amorphous InGa₃Zn₂O₈", "series": ["an interstitial at one place by the interface (at atom O125) in a stack of amorphous HfO₂ on amorphous InGa₃Zn₂O₈, by its element"], "model": "The clean cell has 260 atoms and is 11.0 × 11.0 Å in the plane. It repeats 14 Å of amorphous InGa₃Zn₂O₈ and 12 Å of amorphous HfO₂, with no vacuum. The periodic stack has 14 Å of amorphous InGa₃Zn₂O₈ and 12 Å of amorphous HfO₂, with two abrupt interfaces and no hydrogen. Both glasses were melted and quenched together, with walls to keep their cations from mixing, on the learned potential NEP89, and then annealed on the learned potential PET-MAD, while a restraint kept the layers from polarising along the normal. This one was chosen from 8 that r²SCAN relaxed, by their energies, gaps, built-in fields and odd coordinations. It was quenched as InGaZnO₄, and Ga then replaced half of the In, evenly in depth and on the sites with fewer neighbours. r²SCAN aged it by keeping whichever of 601 local disturbances lowered it, and relaxed its atoms and its period at a fixed area. The glass rearranged on that replacement, with atoms moving by up to 2.3 Å, so a site may have other neighbours than in the InGaZnO₄ stack. It is one model of many possible local structures.", "method": "Plane-wave PAW DFT in our DFT code, with waves that fade out about a cutoff of 510 eV and end at 561, the one k-point (¼, ¼, ¼) and 0.01 eV of Gaussian smearing. The meta-GGA r²SCAN and the screened hybrid HSE06 each relaxed all the atoms, at a fixed lattice. The learned potential PET-MAD, which knows no charge, relaxed 70 starts near this site and proposed 22 forms. Rough neutral single points, and then the relaxed states' orbitals, suggested which charges could be stable with the Fermi level between about -0.2 and 4.5 eV on HSE06's scale below. No charge past ±4 was tried, nor past ±2 in a cell that differs from the clean one only by an O atom or an added H. r²SCAN relaxed the likeliest forms, and some that were built by rule, with the charge +3, +2, +1 or 0. In each charge that it held, it also relaxed any new form among the lowest two that another learned potential found from those forms and 32 or more distortions. That search had two rounds, whose starts and forms are counted together, repeats included. The second had more and other distortions, and handed up to twice as many forms to r²SCAN. HSE06 relaxed the lowest of them and further starts, with the charge +3, +2 or +1. Each charge's lowest state was then solved again, in every functional, with a free spin and a search for lower electronic states. A charge counts only if it stays at the defect. Its periodic images are removed by this study's own solution of Komsa and Pasquarello's model, with a Gaussian charge and a fitted dipole between layers of calculated permittivity, lined up at the far atoms. As a check, HSE06 relaxed each state again in a cell of twice the area, without that search. A layer's band edges are calculated apart, in the same functional on a k-mesh, and lined up by the potential at its inner atoms. They are the bulk material's, and lack a thin layer's confinement, though a monolayer's are those of the lone sheet. A crystal's have r²SCAN's shift from spin–orbit coupling, which nothing else has, and a glass's lie in the tails of its bands. No energy has vibrations or temperature.", "known_errors": "Against 10 measured levels of dangling bonds at Si and SiC under SiO₂, HSE06 was 0.58 eV off on average (28% of the gap). That failed our check, as it did no better between like cases than predicting no change. On Si its +1/0 levels were on average 0.31 eV too low (28%), and its 0/−1 levels 0.13 eV too high (12%). On SiC those of a C adatom over a second-layer C, which may not be the measured centre, were 2.01 eV too high (62%). Against 46 measured levels of main-group defects in bulk crystals, placed in the middle of such stacks' channels, HSE06 gave a value for 43, and was 0.13 eV off on average (7% of the gap). That missed our marks, but beat predicting no change between like cases. Against 24 measured levels of transition metals placed likewise, HSE06 was 0.18 eV off on average (13% of the gap). That passed our check. Against 9 measured levels in insulators, which are less surely assigned, HSE06 gave a value for 7, and was 0.54 eV off on average (8% of the insulator's calculated gap), mostly too low. That missed our marks, but beat predicting no change between like cases. Against 36 measured valence offsets at insulators, HSE06 was 0.73 eV off on average (36% of their size), mostly too low. That missed our marks, but beat predicting no change between like cases. HSE06's isotropic hyperfine couplings were a median of 22% from 9 measured ones. That missed our marks, but beat predicting no change between like cases. A 4×4 k-mesh moved r²SCAN's formation energies of seven defects by up to 0.03 eV (about 1%) in a stack on Si that is 12 Å wide, and a Si vacancy's by 0.18 eV (about 5%) in one of 11 Å. The search for forms had one round unless the method says two, and it can miss a lower one, above all in a glass. After one round, a harder search put some charge over 0.1 eV lower in r²SCAN in 18 of 70 random defects, by 0.55 eV on average (19% of those formation energies) and up to 1.3. After two, a third round did so in 8 of 50 others, by 0.47 eV on average (23% of those formation energies) and up to 1.0. A state with fewer than two unpaired electrons had our DFT code's light search for lower electronic states, and its standard one lowered none of 180 such states. In 139 defects, VASP's r²SCAN levels on the same structures differed by 0.02 eV on average (0.8% of the first layer's HSE06 gap).", "notes": ["The defect may have further levels in its own layer's wider gap, since a charge whose orbital lies in the bands of amorphous InGa₃Zn₂O₈ can't be kept on it here.", "A level within about 1 eV of an edge of amorphous HfO₂ may be that of a carrier which the glass traps by itself, beside the defect.", "In HSE06 the valence band of amorphous HfO₂ reaches into the gap of amorphous InGa₃Zn₂O₈, to 0.09 eV, so a level or a Fermi level under that lies in that band."], "conventions": "Edges, levels and orbitals count from each functional's own valence edge of amorphous InGa₃Zn₂O₈, where that layer comes nearest to the defect. A formation energy has the Fermi level there, and exchanges atoms with fcc Cu. A solid element has its r²SCAN structure, a dense k-mesh, and no spin unless it's Cr, Mn, Fe, Co or Ni. A hybrid's energy for a metal is a doubtful zero, as the program often warned there of an unstable state, and its search lowered Co and Ni by 0.1 to 0.3 eV an atom. Atoms keep their numbers in the clean stack. The near atoms' places count from the defect's centre, with z across the layers. Each is at its periodic image nearest that, so a bond may cross the cell's edge. An IAO charge is an atom's charge in our DFT code's intrinsic atomic orbitals. A distortion includes any shift of whole layers against each other, which so small a cell can exaggerate.", "band_edges_eV": {"HSE06": {"amorphous InGa₃Zn₂O₈": {"valence": 0.0, "conduction": 2.86}, "amorphous HfO₂": {"valence": 0.09, "conduction": 5.64}}, "HISS": {"amorphous InGa₃Zn₂O₈": {"valence": 0.0, "conduction": 3.81}, "amorphous HfO₂": {"valence": 0.15, "conduction": 6.5}}, "TASK": {"amorphous InGa₃Zn₂O₈": {"valence": 0.0, "conduction": 2.71}, "amorphous HfO₂": {"valence": -0.07, "conduction": 5.25}}, "r²SCAN": {"amorphous InGa₃Zn₂O₈": {"valence": 0.0, "conduction": 1.71}, "amorphous HfO₂": {"valence": -0.05, "conduction": 4.39}}}, "lowest held charges as the Fermi level rises through the gap of amorphous InGa₃Zn₂O₈": {"HSE06": ["+3", "+2", "+1"], "HISS": ["+3", "+2", "+1"], "TASK": ["+2", "+1"], "r²SCAN": ["+2", "+1"]}, "charge_transition_levels": [{"charges": "+3/+2", "eV": {"HSE06": 0.29, "HISS": 0.53, "TASK": -0.17, "r²SCAN": -0.11}, "against amorphous InGa₃Zn₂O₈": {"in the gap": ["HSE06", "HISS"], "under the valence edge": ["TASK", "r²SCAN"]}, "in_HSE06": {"both_charges_can_be_the_lowest": true, "mass_weighted_distortion_angstrom_root_u": 3.5, "from the edges of amorphous InGa₃Zn₂O₈, eV": {"over_valence": 0.29, "under_conduction": 2.57}, "from the edges of amorphous HfO₂, eV": {"over_valence": 0.2, "under_conduction": 5.35}, "at the fixed atoms of charge +3": {"vertical_level_eV": 1.5, "relaxation_energy_eV": 1.21}, "eV in a cell of twice the area": 0.29}}, {"charges": "+2/+1", "eV": {"HSE06": 1.62, "HISS": 2.1, "TASK": 0.75, "r²SCAN": 0.69}, "against amorphous InGa₃Zn₂O₈": {"in the gap": ["HSE06", "HISS", "TASK", "r²SCAN"]}, "in_HSE06": {"both_charges_can_be_the_lowest": true, "note": "The two charges differ in their bonds, so the distortion and any relaxation energy include that rebonding, which may have a barrier.", "from the edges of amorphous InGa₃Zn₂O₈, eV": {"over_valence": 1.62, "under_conduction": 1.24}, "from the edges of amorphous HfO₂, eV": {"over_valence": 1.54, "under_conduction": 4.02}, "at the fixed atoms of charge +2": {"vertical_level_eV": 3.56, "relaxation_energy_eV": 1.94}, "at the fixed atoms of charge +1": {"vertical_level_eV": 0.24, "relaxation_energy_eV": 1.39}, "eV in a cell of twice the area": 1.54}}], "U = E(q+1) + E(q−1) − 2E(q), in eV, by q": {"+2": {"HSE06": 1.33, "HISS": 1.58, "TASK": 0.92, "r²SCAN": 0.8}}, "charge_states": [{"charge": "+3", "formation_energy_eV": {"HSE06": -3.46, "HISS": -4.97, "r²SCAN": -1.17}, "in_HSE06": {"net_spin_moment_mu_B": 0, "atoms": [{"atom": "Cu261", "bonds_angstrom": {"O106": 1.775, "O219": 1.778, "O247": 1.819, "O100": 1.899}, "bond_angles_degrees": [83.1, 90.2, 92.7, 94.2, 174.1, 175.0], "iao_charge": 1.39}, {"atom": "O109", "bonds_angstrom": {"Zn60": 1.95, "Hf171": 1.957, "Hf170": 2.115}, "bond_angles_degrees": [94.5, 121.0, 134.4], "iao_charge": -0.92, "iao_charge_in_the_clean_stack": -0.94}, {"atom": "Hf147", "bonds_angstrom": {"O91": 1.932, "O63": 1.959, "O242": 2.016, "O259": 2.125, "O89": 2.151}, "iao_charge": 1.53, "iao_charge_in_the_clean_stack": 1.51}, {"atom": "Hf156", "bonds_angstrom": {"O226": 1.937, "O183": 2.072, "O216": 2.13, "O254": 2.132, "O246": 2.175, "O108": 2.315}, "iao_charge": 1.58, "iao_charge_in_the_clean_stack": 1.59}, {"atom": "O247", "bonds_angstrom": {"Cu261": 1.819, "Hf162": 2.066, "Hf166": 2.241}, "bond_angles_degrees": [97.0, 97.3, 131.4], "iao_charge": -0.81, "iao_charge_in_the_clean_stack": -0.8}, {"atom": "Hf162", "bonds_angstrom": {"O125": 1.96, "O99": 2.007, "O204": 2.025, "O247": 2.066, "O256": 2.12}, "iao_charge": 1.46, "iao_charge_in_the_clean_stack": 1.59}, {"atom": "O219", "bonds_angstrom": {"Cu261": 1.778, "Hf145": 2.062, "Hf166": 2.196, "Hf158": 2.312}, "bond_angles_degrees": [94.1, 100.2, 106.1, 117.9, 117.9, 118.6], "iao_charge": -0.77, "iao_charge_in_the_clean_stack": -0.76}], "new_bonds_angstrom": {"O89–Hf174": 2.72, "O100–Cu261": 1.9, "O106–Cu261": 1.77, "Hf158–O219": 2.31, "O219–Cu261": 1.78, "O247–Cu261": 1.82}, "broken_bonds_angstrom": {"O109–Hf147": 2.96, "Hf156–O247": 3.5, "Hf162–O219": 3.53}, "largest_move_of_a_host_atom_angstrom": {"within 5 Å": 1.15, "beyond": 0.36}, "localised_orbitals": [{"eV": 1.47, "spin": "both", "filling": 0.0, "share_on_the_near_atoms": 0.93, "largest_shares": {"Cu261": 0.43, "O247": 0.15, "O219": 0.11, "O106": 0.1}}], "included_correction_for_periodic_images_eV": 0.46, "near_atoms_angstrom": {"Cu261": [0.06, 0.06, 0.06], "O106": [-0.33, -1.62, 0.45], "O247": [-1.67, 0.55, -0.19], "O219": [0.38, 1.72, -0.51], "O100": [1.9, -0.29, 0.35], "O194": [0.91, 0.68, -2.65], "Hf162": [-2.14, 0.83, 1.8], "Hf166": [-1.33, 2.01, -1.85], "Hf158": [2.44, 1.18, -1.43], "O125": [-0.8, 0.01, 2.97], "Hf151": [1.79, -2.38, 0.82], "O204": [-1.01, 2.51, 1.76], "Hf142": [-0.86, -2.87, -1.28], "O87": [-0.6, -1.61, -2.86], "Hf145": [0.75, 3.16, 0.91], "O200": [1.33, -2.98, -0.99], "O258": [2.71, 2.24, 0.24], "O256": [-2.99, -1.11, 1.81], "O226": [4.15, 0.18, -1.73], "O99": [-3.76, 1.64, 2.67], "O183": [-4.69, -1.41, -0.43], "O216": [-4.55, 2.28, -0.01], "O108": [5.01, 0.22, 1.01], "Hf156": [-5.06, 0.52, -1.09], "O246": [-4.51, -0.47, -2.94], "O254": [-4.92, 2.05, -2.57], "Hf170": [1.04, -0.57, -6.94], "O242": [2.69, 0.61, -7.22], "Hf171": [3.64, -2.98, -6.89], "O109": [2.47, -1.79, -7.91], "O89": [5.27, 1.21, -7.53], "Hf147": [3.74, 0.68, -8.94], "Zn60": [1.43, -1.97, -9.55], "O259": [2.12, -0.06, -10.11], "O91": [3.34, 2.43, -9.66], "O63": [4.95, -0.36, -10.07]}}, "change of HSE06's formation energy in a cell of twice the area, eV": 0.09, "higher_forms_without_the_electronic_search": {"HSE06": [{"eV_higher": 0.07, "net_spin_moment_mu_B": 0, "new_bonds_angstrom": {"Ga10–O231": 2.07, "Ga35–O186": 2.15, "In39–O107": 2.3, "In39–O204": 2.37, "Zn44–O67": 2.14, "Zn53–O184": 2.29, "O61–Cu261": 1.86, "O67–Hf155": 2.11, "O107–Hf145": 2.55, "O125–Cu261": 1.83, "Hf152–O184": 2.17, "O192–Cu261": 1.8, "O225–Cu261": 1.83}, "broken_bonds_angstrom": {"Ga6–O93": 2.8, "Ga7–O225": 2.97, "Ga10–O107": 2.79, "Ga13–O107": 2.96, "In39–O61": 3.38, "In39–O125": 3.12, "Zn44–O134": 2.48, "Zn44–O231": 2.46, "Zn53–O67": 2.81, "O67–Hf141": 3.28, "O67–Hf145": 4.38, "Hf152–O192": 3.15, "Hf153–O184": 4.02}}], "r²SCAN": [{"eV_higher": 0.17, "net_spin_moment_mu_B": 0, "new_bonds_angstrom": {"Ga35–O186": 2.12, "In39–O107": 2.37, "In39–O204": 2.28, "Zn44–O67": 2.23, "O61–Cu261": 1.88, "O67–Hf155": 2.11, "O70–Cu261": 1.99, "O125–Cu261": 1.84, "Hf152–O184": 2.19, "O192–Cu261": 1.88}, "broken_bonds_angstrom": {"Ga6–O93": 2.82, "Ga13–O107": 2.69, "In32–O70": 2.86, "In39–O61": 3.24, "In39–O125": 3.23, "Zn53–O67": 2.74, "O67–Hf141": 3.25, "O67–Hf145": 4.4, "Hf152–O192": 3.01, "Hf153–O184": 3.94}}, {"eV_higher": 1.08, "net_spin_moment_mu_B": 0, "new_bonds_angstrom": {"In32–Cu261": 2.85, "In39–O204": 2.28, "In39–Cu261": 2.6, "O61–Cu261": 1.85, "O70–Cu261": 2.03, "O125–Cu261": 1.83}, "broken_bonds_angstrom": {"Ga13–O107": 2.52, "In32–O70": 2.57, "In39–O61": 3.18, "In39–O125": 3.15}}]}}, {"charge": "+2", "formation_energy_eV": {"HSE06": -3.17, "HISS": -4.45, "r²SCAN": -1.27}, "in_HSE06": {"net_spin_moment_mu_B": 1, "atoms": [{"atom": "Cu261", "bonds_angstrom": {"O106": 1.833, "O219": 1.848, "O247": 1.985, "O100": 2.062}, "bond_angles_degrees": [82.2, 89.6, 91.1, 97.4, 172.6, 174.4], "iao_charge": 1.26}, {"atom": "Hf156", "bonds_angstrom": {"O226": 1.941, "O183": 2.078, "O254": 2.131, "O216": 2.132, "O246": 2.188, "O108": 2.311}, "iao_charge": 1.58, "iao_charge_in_the_clean_stack": 1.59}, {"atom": "O247", "bonds_angstrom": {"Cu261": 1.985, "Hf162": 2.001, "Hf166": 2.151}, "bond_angles_degrees": [92.8, 93.5, 134.7], "iao_charge": -0.86, "iao_charge_in_the_clean_stack": -0.8}, {"atom": "Hf162", "bonds_angstrom": {"O125": 1.987, "O247": 2.001, "O99": 2.014, "O204": 2.034, "O256": 2.134}, "iao_charge": 1.44, "iao_charge_in_the_clean_stack": 1.59}, {"atom": "O219", "bonds_angstrom": {"Cu261": 1.848, "Hf145": 2.018, "Hf166": 2.153, "Hf158": 2.282}, "bond_angles_degrees": [93.3, 97.4, 106.6, 116.6, 118.9, 121.1], "iao_charge": -0.82, "iao_charge_in_the_clean_stack": -0.76}], "new_bonds_angstrom": {"O100–Cu261": 2.06, "O106–Cu261": 1.83, "Hf158–O219": 2.28, "O219–Cu261": 1.85, "O247–Cu261": 1.98}, "broken_bonds_angstrom": {"Hf156–O247": 3.32, "Hf162–O219": 3.55}, "largest_move_of_a_host_atom_angstrom": {"within 5 Å": 0.98, "beyond": 0.29}, "hirshfeld_spins": {"Cu261": 0.68}, "hyperfine_couplings_MHz": [{"atom": "Cu261", "isotope": "Cu-63", "isotropic": -278.3, "principal_values": [-796.0, -84.3, 45.4]}, {"atom": "O247", "isotope": "O-17", "isotropic": -45.1, "principal_values": [-82.1, -26.8, -26.5]}, {"atom": "O100", "isotope": "O-17", "isotropic": -45.1, "principal_values": [-71.9, -31.8, -31.6]}, {"atom": "O219", "isotope": "O-17", "isotropic": -35.2, "principal_values": [-60.3, -22.7, -22.6]}], "localised_orbitals": [{"eV": 3.38, "spin": "down", "filling": 0.0, "share_on_the_near_atoms": 0.88, "largest_shares": {"Cu261": 0.59, "O247": 0.09}}], "included_correction_for_periodic_images_eV": 0.21, "near_atoms_angstrom": {"Cu261": [0.04, 0.04, 0.07], "O106": [-0.32, -1.71, 0.48], "O219": [0.41, 1.75, -0.53], "O247": [-1.83, 0.64, -0.19], "O100": [2.05, -0.33, 0.36], "O194": [0.91, 0.69, -2.66], "Hf162": [-2.14, 0.84, 1.78], "Hf166": [-1.32, 1.98, -1.79], "Hf158": [2.43, 1.16, -1.4], "O125": [-0.78, -0.01, 2.95], "Hf151": [1.77, -2.36, 0.81], "Hf142": [-0.86, -2.86, -1.25], "O204": [-0.99, 2.52, 1.77], "O87": [-0.6, -1.6, -2.85], "Hf145": [0.77, 3.14, 0.89], "O200": [1.34, -2.98, -1.0], "O258": [2.74, 2.23, 0.25], "O256": [-2.98, -1.12, 1.82], "O226": [4.18, 0.2, -1.75], "O99": [-3.77, 1.65, 2.65], "O183": [-4.7, -1.41, -0.43], "O216": [-4.59, 2.34, -0.03], "Hf156": [-5.03, 0.53, -1.08], "O108": [5.06, 0.23, 1.03], "O246": [-4.48, -0.47, -2.95], "O254": [-4.9, 2.05, -2.57]}}, "change of HSE06's formation energy in a cell of twice the area, eV": 0.09, "higher_forms_without_the_electronic_search": {"HSE06": [{"eV_higher": 0.05, "net_spin_moment_mu_B": 1, "new_bonds_angstrom": {"Ga10–O231": 2.06, "Ga35–O186": 2.12, "In39–O107": 2.33, "In39–O204": 2.35, "Zn44–O67": 2.13, "Zn53–O184": 2.28, "O61–Cu261": 1.99, "O67–Hf155": 2.15, "O107–Hf145": 2.73, "O125–Cu261": 1.94, "Hf152–O184": 2.19, "O192–Cu261": 1.91, "O225–Cu261": 1.97}, "broken_bonds_angstrom": {"Ga6–O93": 2.8, "Ga7–O225": 2.78, "Ga10–O107": 2.66, "Ga13–O107": 2.8, "In39–O61": 3.39, "In39–O125": 3.08, "Zn44–O231": 2.52, "Zn53–O67": 2.65, "O67–Hf141": 3.21, "O67–Hf145": 4.36, "Hf152–O192": 2.98, "Hf153–O184": 3.98}}], "r²SCAN": [{"eV_higher": 0.04, "net_spin_moment_mu_B": 1, "new_bonds_angstrom": {"Ga10–O231": 2.07, "Ga35–O186": 2.12, "In39–O107": 2.35, "In39–O204": 2.34, "Zn44–O67": 2.16, "Zn53–O184": 2.29, "O61–Cu261": 1.98, "O67–Hf155": 2.14, "O107–Hf145": 2.83, "O125–Cu261": 1.94, "Hf152–O184": 2.21, "O192–Cu261": 1.91, "O225–Cu261": 2.0}, "broken_bonds_angstrom": {"Ga6–O93": 2.73, "Ga7–O225": 2.66, "Ga10–O107": 2.6, "Ga13–O107": 2.72, "In39–O61": 3.41, "In39–O125": 3.04, "Zn44–O231": 2.49, "Zn53–O67": 2.66, "O67–Hf141": 3.22, "O67–Hf145": 4.37, "Hf152–O192": 3.01, "Hf153–O184": 3.97}}, {"eV_higher": 0.2, "net_spin_moment_mu_B": 1, "new_bonds_angstrom": {"In32–O233": 2.16, "O100–Cu261": 1.89, "O106–Hf162": 2.54, "O106–Cu261": 1.9, "O125–Cu261": 1.87, "Hf151–O205": 2.13}, "broken_bonds_angstrom": {"In32–O192": 3.15, "O106–Hf151": 3.51}}, {"eV_higher": 0.25, "net_spin_moment_mu_B": 1, "new_bonds_angstrom": {"O100–Cu261": 2.01, "O106–Cu261": 1.86, "O125–Cu261": 1.93, "Hf158–O219": 2.73, "O219–Cu261": 1.92}, "broken_bonds_angstrom": {"Zn50–O125": 2.6, "Hf162–O219": 3.1}}, {"eV_higher": 0.32, "net_spin_moment_mu_B": 1, "new_bonds_angstrom": {"O64–Hf173": 2.27, "O89–Hf174": 2.38, "O100–Cu261": 2.02, "O106–Cu261": 1.86, "O125–Cu261": 1.95, "Hf158–O219": 2.81, "O219–Cu261": 1.9}, "broken_bonds_angstrom": {"Zn50–O125": 2.63, "O109–Hf147": 3.11, "Hf162–O219": 3.06}}, {"eV_higher": 1.0, "net_spin_moment_mu_B": 1, "new_bonds_angstrom": {"In32–Cu261": 2.85, "In39–O107": 2.46, "In39–O204": 2.27, "In39–Cu261": 2.63, "O61–Cu261": 1.85, "O70–Cu261": 1.97, "O125–Cu261": 1.83}, "broken_bonds_angstrom": {"Ga6–O93": 2.53, "Ga13–O107": 2.53, "In32–O70": 2.6, "In39–O61": 3.2, "In39–O125": 3.18}}]}}, {"charge": "+1", "formation_energy_eV": {"HSE06": -1.55, "HISS": -2.35, "r²SCAN": -0.58}, "in_HSE06": {"net_spin_moment_mu_B": 0, "atoms": [{"atom": "Cu261", "bonds_angstrom": {"O219": 1.788, "O106": 1.796, "Hf162": 2.827}, "bond_angles_degrees": [82.9, 90.6, 171.7], "iao_charge": 0.74}, {"atom": "Hf162", "bonds_angstrom": {"O99": 2.003, "O204": 2.037, "O247": 2.054, "O125": 2.067, "O256": 2.119, "Cu261": 2.827}, "iao_charge": 1.47, "iao_charge_in_the_clean_stack": 1.59}, {"atom": "O219", "bonds_angstrom": {"Cu261": 1.788, "Hf145": 2.007, "Hf166": 2.057}, "bond_angles_degrees": [110.1, 116.7, 125.3], "iao_charge": -0.81, "iao_charge_in_the_clean_stack": -0.76}, {"atom": "Hf166", "bonds_angstrom": {"O126": 1.997, "O92": 2.003, "O202": 2.026, "O219": 2.057, "O247": 2.232, "O221": 2.378}, "iao_charge": 1.54, "iao_charge_in_the_clean_stack": 1.56}, {"atom": "O194", "bonds_angstrom": {"Hf158": 1.994, "Hf177": 2.014, "Hf163": 2.174}, "bond_angles_degrees": [102.4, 104.7, 115.1], "iao_charge": -0.74, "iao_charge_in_the_clean_stack": -0.75}], "new_bonds_angstrom": {"O106–Cu261": 1.8, "Hf162–Cu261": 2.83, "O219–Cu261": 1.79}, "broken_bonds_angstrom": {"Hf162–O219": 3.15, "Hf166–O194": 3.03}, "largest_move_of_a_host_atom_angstrom": {"within 5 Å": 0.62, "beyond": 0.18}, "localised_orbitals": [{"eV": 0.43, "spin": "both", "filling": 1.0, "share_on_the_near_atoms": 0.89, "largest_shares": {"Cu261": 0.56}}], "included_correction_for_periodic_images_eV": 0.05, "near_atoms_angstrom": {"Cu261": [0.0, 0.0, 0.0], "O219": [0.01, 1.71, -0.51], "O106": [-0.27, -1.7, 0.52], "O100": [2.4, -0.44, 0.26], "Hf162": [-2.17, 0.86, 1.59], "O247": [-2.69, 0.85, -0.39], "O194": [1.05, 0.65, -2.62], "Hf151": [1.8, -2.32, 0.8], "O125": [-0.86, -0.03, 2.92], "Hf166": [-1.51, 2.06, -1.85], "Hf158": [2.63, 0.98, -1.45], "Hf142": [-0.84, -2.81, -1.23], "Hf145": [0.72, 3.05, 0.81], "O204": [-1.03, 2.53, 1.79], "O87": [-0.56, -1.6, -2.87], "O258": [2.59, 2.13, 0.18], "O200": [1.35, -2.95, -1.01], "O256": [-2.97, -1.1, 1.76], "O92": [-2.05, 0.66, -3.18], "Hf177": [1.16, -1.01, -3.77], "O202": [-0.07, 3.16, -2.74], "O126": [-2.4, 3.61, -0.96], "Hf163": [1.12, 2.24, -4.1], "O99": [-3.72, 1.65, 2.58], "O221": [-2.73, 3.27, -3.5]}}, "change of HSE06's formation energy in a cell of twice the area, eV": 0.01, "higher_forms_without_the_electronic_search": {"HSE06": [{"eV_higher": 0.12, "net_spin_moment_mu_B": 0, "new_bonds_angstrom": {"Ga10–O231": 2.11, "In32–Cu261": 2.81, "Ga35–O186": 2.1, "In39–O204": 2.33, "In39–Cu261": 2.59, "Zn44–O67": 2.12, "O61–Cu261": 1.91, "O67–Hf155": 2.27, "O125–Cu261": 1.92, "Hf152–O184": 2.32, "O192–Cu261": 2.21}, "broken_bonds_angstrom": {"Ga6–O93": 2.69, "Ga13–O107": 2.44, "In39–O61": 3.05, "In39–O125": 2.85, "Zn44–O231": 2.47, "O67–Hf141": 3.04, "O67–Hf145": 4.15, "Hf153–O184": 3.79}}], "r²SCAN": [{"eV_higher": 0.09, "net_spin_moment_mu_B": 0, "new_bonds_angstrom": {"Ga10–O231": 2.11, "In32–Cu261": 2.8, "Ga35–O186": 2.1, "In39–O204": 2.34, "In39–Cu261": 2.56, "Zn44–O67": 2.13, "O61–Cu261": 1.89, "O67–Hf155": 2.28, "O125–Cu261": 1.9, "Hf152–O184": 2.32, "O192–Cu261": 2.22}, "broken_bonds_angstrom": {"Ga6–O93": 2.61, "Ga13–O107": 2.42, "In39–O61": 3.04, "In39–O125": 2.85, "Zn44–O231": 2.47, "O67–Hf141": 3.05, "O67–Hf145": 4.15, "Hf153–O184": 3.77}}, {"eV_higher": 0.3, "net_spin_moment_mu_B": 0, "new_bonds_angstrom": {"O100–Cu261": 2.0, "O106–Cu261": 2.01, "O125–Cu261": 2.07, "O219–Cu261": 2.0}}, {"eV_higher": 0.44, "net_spin_moment_mu_B": 0, "new_bonds_angstrom": {"In32–Cu261": 2.79, "In39–O204": 2.33, "In39–Cu261": 2.55, "O61–Cu261": 1.86, "O125–Cu261": 1.86, "Hf151–Cu261": 2.96}, "broken_bonds_angstrom": {"In39–O61": 3.01, "In39–O125": 2.88}}, {"eV_higher": 0.63, "net_spin_moment_mu_B": 0, "new_bonds_angstrom": {"In32–Cu261": 2.59, "O61–Cu261": 1.92, "O125–Cu261": 2.11, "O192–Cu261": 1.97}, "broken_bonds_angstrom": {"In32–O192": 2.68, "O67–Hf145": 3.2, "O125–Hf155": 2.95}}]}}], "charges_tried_and_not_held": {"r²SCAN": {"0": "an electron lay in the stack's own empty states, wholly or in part"}}, "agreement_of_the_functionals": {"formation_energies_of_one_sign": "3 of 3"}, "run_times": ["r²SCAN relaxation in our DFT code (260 atoms): 227 s on 16 vCPUs (AMD EPYC).", "search of the defect's forms with the learned potential PET-MAD, 2 runs (261 atoms): 325 to 536 s each on 16 vCPUs (AMD EPYC, Intel Xeon).", "r²SCAN single point with a search for lower states in our DFT code (260 atoms): 201 s on 32 vCPUs (AMD EPYC).", "r²SCAN rough single points on the proposed forms in our DFT code, 6 runs (261 atoms): 218 to 291 s each on 16 vCPUs (AMD EPYC 9755, Intel Xeon 6975P-C).", "r²SCAN relaxation in our DFT code, 27 runs (260 to 261 atoms): 18 to 84 s each on one H100.", "relaxations with a learned potential, and not DFT, 6 runs (261 atoms): 8 to 21 s each on one shared H100.", "r²SCAN single point with a search for lower states in our DFT code, 3 runs (261 atoms): 19 to 52 s each on one H100.", "HSE06 relaxation in our DFT code (260 atoms): 405 s on 32 vCPUs (AMD EPYC).", "HSE06 single point with a search for lower states in our DFT code (260 atoms): 1,134 s on 32 vCPUs (AMD EPYC).", "HSE06 relaxation in our DFT code, 9 runs (261 to 521 atoms): 27 to 163 s each on one H100.", "HSE06 single point with a search for lower states in our DFT code, 6 runs (261 atoms): 60 to 194 s each on one H100.", "HISS single point with a search for lower states in our DFT code, 3 runs (261 atoms): 90 to 122 s each on one H100.", "HISS single point with a search for lower states in our DFT code (260 atoms): 1,857 s on 32 vCPUs (Intel Xeon).", "TASK single point with a search for lower states in our DFT code, 3 runs (261 atoms): 19 to 36 s each on one H100.", "TASK single point with a search for lower states in our DFT code (260 atoms): 219 s on 32 vCPUs (AMD EPYC).", "HSE06 relaxation in our DFT code (520 atoms): 54 s on one H200."]}